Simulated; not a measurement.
{"formula": "MgSiB", "space_group": "R3m", "property": "relaxed structure and formation energy", "method": {"name": "r²SCAN", "program": "dft", "known_error": "On alloys and other crystals with few anions or none in our tests, it missed measured formation enthalpies by 0.05 eV per atom and volumes by 1.5% on average. Its competing phases and elements may have used any of our builds. Put on one zero, their energies agreed within 0.13 meV per atom in nine of ten, but about one magnetic run in fifty ended in another state."}, "notes": ["The hull is built from a list of measured and predicted phases of these elements, in the same method. Most of those were relaxed by a learned potential and then loosely by DFT, which in a few left the potential's cell as it was.", "The states at the Fermi level are averaged over about 0.1 eV.", "Our list of phases has no other structure of this formula, so none was compared."], "structure": {"cell": {"a": 3.42, "c": 12.438}, "sites": [["Mg", "3a", 0, 0, 0], ["Si", "3a", 0, 0, 0.497], ["B", "3a", 0, 0, 0.7996]], "relaxed_in": "r²SCAN", "before_relaxation": {"source": "a calculated one from the Alexandria database", "space_group": "Cm", "cell": {"a": 5.946, "b": 3.423, "c": 4.655, "beta": 116.3}, "sites": [["Mg", "2a", 0, 0, 0], ["Si", "2a", 0.4993, 0, 0.4922], ["B", "2a", 0.8003, 0, 0.3998]]}}, "values": {"formation_energy_eV_per_atom": -0.046, "energy_above_hull_meV_per_atom": 103, "cohesive_energy_eV_per_atom": 4.24, "band_gap_eV": 0.0, "states_at_fermi_level_per_eV_per_atom": 0.17, "unenhanced_sommerfeld_coefficient_mJ_per_K2_per_mol_of_atoms": 0.41, "density_g_per_cm3": 2.5, "volume_Å3_per_atom": 14.0, "magnetic_order": "none", "dimensions_of_bonding": 3, "is_polar": true, "nearest_neighbours_Å": {"Si–B": 2.01, "Mg–B": 2.49}, "neighbours": {"Mg": "4 B (1 at 2.49 and 3 at 2.58 Å) and 6 Si (3 at 2.84 and 3 at 2.89 Å)", "Si": "3 B at 2.01 Å and 6 Mg (3 at 2.84 and 3 at 2.89 Å)", "B": "3 Si at 2.01 Å and 4 Mg (1 at 2.49 and 3 at 2.58 Å)"}, "shortest_distances_of_other_pairs_Å": {"Mg–Mg": 3.42, "Si–Si": 3.42}, "lowest_mixture_of_other_formulas": [{"formula": "MgB4", "space_group": "Pnma", "share_of_atoms": 0.417, "formation_energy_eV_per_atom": -0.174, "structure_is_from": "the Materials Project"}, {"formula": "Mg2Si", "space_group": "Fm-3m", "share_of_atoms": 0.375, "formation_energy_eV_per_atom": -0.204, "structure_is_from": "the Materials Project"}, {"formula": "Si", "share_of_atoms": 0.208}], "energy_above_that_mixture_meV_per_atom": 103}, "notes_on_the_results": {"notes": ["DFT reaches this structure both by itself and after a learned potential has taken the relaxation's first steps. No distortion of lower symmetry was looked for, except any that an order of spins or orbitals brings, so the crystal may be unstable against one.", "The crystal's relaxation began in space group Cm with 3 atoms in the primitive cell, and ended within 0.03 Å of the higher symmetry of space group R3m.", "The formation energy is relative to hcp Mg, diamond Si and α-rhombohedral B.", "No moments survive from a start with parallel spins."]}, "run_times": {"relaxation_and_ground_state": ["The learned potential PET-MAD, first guess at the structure, which DFT may not use (3 atoms): 9 s on 4 vCPUs (Intel Xeon).", "r²SCAN single point, 4 runs (3 atoms): from 8 s (240 k-points, spin-polarised) to 12 s (800 k-points, spin-polarised, light settings) on 4 vCPUs (AMD EPYC), summing to 38 s.", "r²SCAN relaxation, 2 runs (3 atoms): 7 s (384 k-points, 4 steps) and 16 s (968 k-points, 7 steps) on 4 vCPUs (AMD EPYC).", "r²SCAN relaxation (3 atoms, 5,054 k-points, 6 steps): 20 s on 16 vCPUs (AMD EPYC).", "r²SCAN single point with band energies (3 atoms, 1,008 k-points, bands at 1,272 k-points): 19 s on 4 vCPUs (AMD EPYC).", "Together these used 11 vCPU-minutes."]}}